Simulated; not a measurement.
{"formula": "ScCo2IrB", "space_group": "P4/mmm", "property": "altermagnetism and spin splitting", "method": {"name": "r²SCAN", "program": "dft", "known_error": "Its classing of a given order agreed with a second analysis for all 137 antiferromagnets in our tests, so it is as sure as the calculated order and structure."}, "notes": ["The values leave out spin–orbit coupling.", "The remaining notes are on the crystal's structure and ground state.", "r²SCAN puts the magnetic metals Cr, Fe and Co too low in energy beside many of their compounds, so one that has been made can seem unstable, most of all where that element is among its competing phases.", "r²SCAN can give a metal moments that are too large, or that the real one lacks, and can choose the wrong order."], "structure": {"cell": {"a": 3.926, "c": 4.059}, "sites": [["Sc", "1a", 0, 0, 0], ["Co", "2e", 0, 0.5, 0.5], ["Ir", "1c", 0.5, 0.5, 0], ["B", "1d", 0.5, 0.5, 0.5]], "relaxed_in": "r²SCAN", "starting_structure": "a calculated one from the Alexandria database"}, "values": {"is_altermagnet": false, "largest_spin_moment_within_a_sphere_μB": 1.27, "best_other_order_less_best_altermagnet_meV_per_magnetic_atom": -141}, "ground_state": {"method": "r²SCAN", "program": "dft", "energy_above_hull_meV_per_atom": 111, "magnetic_order": "antiferromagnetic"}, "notes_on_the_results": {"notes": ["In the calculated order, spins are parallel out to 3.93 Å, and opposed in all of the Co–Co pairs at 4.06 Å and in all at 4.92 Å. The real crystal's pattern can be another.", "It isn't an altermagnet, since a translation takes one spin's atoms to the other's, which makes the two spins' bands the same at every k-point. Of the orders that were searched, the best altermagnet lies 141 meV per Co higher. That compares the best order of each sort on the structure and k-points of the search's rougher runs, and so leaves out what each gains by relaxing."]}}